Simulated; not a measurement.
{"formula": "CaB4O7", "space_group": "Pmn2_1", "property": "point defect", "of": {"defect": "Ca vacancy"}, "method": {"name": "HSE06 supercell at one k-point, with the atoms held where r²SCAN left them after a search in PBEsol, and corrected for its size", "program": "VASP 6.6.1, with our DFT code for the band gap and the permittivities, and pydefect 0.10.1 for the correction", "known_error": "This sort of defect wasn't checked systematically, but donors' levels deeper than 0.1 eV were 0.3 eV from measured ones on average, and anion vacancies' 0.5 eV; it binds localised holes less deeply than our study in r²SCAN, by up to 2 eV in the widest gaps."}, "notes": ["Charges from +4 to −2 were calculated, in a supercell of 120 atoms whose images lie 9.5 Å apart. There, at one mean-value k-point, away from Γ, VASP relaxed 47 defect structures with PBEsol, and then, with r²SCAN, the best at each charge that the defect held. A relaxation stops, often at its first step in the second functional, once it is predicted to gain under 4 meV more in the first or 8 meV in the second, and that gain is counted. One that runs out of steps may have up to 50 meV left. The size correction (after Kumagai and Oba) uses a static permittivity of 9.9 to 13.5 by axis.", "VASP then ran HSE06 on six of the defect's structures and on the perfect cell, with the atoms held. Those are the states that were stable in r²SCAN or might become so, and the hybrid hasn't tested any other charge. The valence-band top is the perfect cell's highest level, moved by r²SCAN's step from its k-point to the true top, and the gap of 8.6 eV is HSE06's by our DFT code.", "Each charge's spin was chosen at a k-point that splits degenerate levels, and in PBEsol unless another came close there, so a higher one may be the true one. Only the nearest neighbours are listed, so longer bonds may be left out.", "The remaining notes are on the crystal's structure and ground state.", "A real form can lie above another if it is made at high pressure or temperature. DFT can also misrank two forms, as r²SCAN puts rutile above anatase, and hcp Co above bcc.", "The gap in r²SCAN is typically 20 to 30% too narrow, by our tests."], "caution": "Some of these results are doubtful; see the notes after them.", "values": {"host_band_gap_eV": 8.59, "stable_charges": [3, 2, -1, -2], "transition_levels": [{"charges": "+3/+2", "above_valence_band_eV": 0.12, "below_conduction_band_eV": 8.47}, {"charges": "+2/-1", "above_valence_band_eV": 0.95, "below_conduction_band_eV": 7.64}, {"charges": "-1/-2", "above_valence_band_eV": 1.26, "below_conduction_band_eV": 7.33}]}, "structure": {"cell": {"a": 10.583, "b": 4.367, "c": 4.192}, "sites": [["Ca", "2a", 0, 0.1955, 0], ["B", "4b", 0.1206, 0.6731, 0.4933], ["B", "4b", 0.2493, 0.8218, 0.0164], ["O", "2a", 0, 0.7831, 0.6033], ["O", "4b", 0.1336, 0.7229, 0.1529], ["O", "4b", 0.1378, 0.3522, 0.5704], ["O", "4b", 0.2251, 0.8629, 0.6571]], "relaxed_in": "r²SCAN", "starting_structure": "a calculated one from the Materials Project"}, "ground_state": {"method": "r²SCAN", "program": "our DFT code", "energy_above_hull_meV_per_atom": 6, "magnetic_order": "none"}, "notes_on_the_results": {"notes": ["As the Fermi level rises through the gap, the defect's charge goes from +3 to +2, then −1, then −2. (+3/+2) lies 0.12 eV above the valence-band top and 8.47 eV below the conduction-band bottom. (+2/−1) lies 0.95 eV above the valence-band top and 7.64 eV below the conduction-band bottom. It takes more than one electron at once (negative U), and there the charge +1 lies 0.14 eV higher and 0 lies 0.48 eV higher. (−1/−2) lies 1.26 eV above the valence-band top and 7.33 eV below the conduction-band bottom.", "Counting from the valence-band top, the study from r²SCAN's energies, in the same gap, has (+3/+2) at 0.66 eV; (+2/−1) unsettled at 0.68 eV; (−1/−2) at 2.16 eV. That study's energy at a charge of −1 isn't plain r²SCAN's, whose self-interaction tends to spread a carrier. The trapped hole's energy is taken from its orbital, as calculated in the same structure without that carrier. Not all of that study's levels are settled.", "At a charge of −2, its 9 nearest O (at first 2.42 to 2.88 Å away) move about 0.1 Å outwards. At a charge of −1, with one unpaired electron and 72% of the atoms' spin on one O, its 9 nearest O (at first 2.42 to 2.88 Å away) move about 0.05 Å outwards. At a charge of +2, with two unpaired electrons and 97% of the atoms' spin on two O, one O atom nearby moves 1.7 Å towards the site, and then has 1 O at 1.21 Å, while one other O atom moves 1.5 Å towards the site. At a charge of +3, with one unpaired electron and 76% of the atoms' spin on two O, one O atom nearby moves 2.2 Å, into the empty site, and then has 1 O at 1.17 Å, while one other O atom moves 2.1 Å towards the site.", "At a charge of +3, HSE06 leaves a force of 1.7 eV/Å, net of any in the perfect cell, on an atom, so that state might gain up to some tenths of an eV by relaxing. With self-interaction taken out, the study in r²SCAN traps a hole 2.16 eV from the valence-band top, at a charge of −1. Methods can differ by half an eV or more on such a carrier, even on one structure.", "At a charge of 0 or above, the vacancy's holes can bond the anions around it in many ways. So further starting structures brought those anions together, or moved one towards the empty site. The most promising new structures, if any, were also relaxed in r²SCAN, and count where it finds them clearly lower. A still lower one isn't ruled out. That near the valence-band top, and at so high a charge, (+3/+2) may not lie in the gap at all, given the error of the correction for the cell's size.", "In the study in r²SCAN, the last hole at a charge of +3 is bound hardly more deeply, if at all, than one that traps itself in the perfect crystal, which gains 1.11 eV with its self-interaction avoided. So it may belong or pass to the host, and that charge may not be stable. HSE06 often makes so wide a gap too narrow, by a few tenths of an eV or, in the widest, by over 2 eV, so levels may lie further from one edge or both than is given, and one just inside the true gap may be missed.", "The remaining notes are on the crystal's structure and ground state.", "The crystal lies 6 meV per atom above another structure of this formula, one from the Materials Project in space group P2_1/c."]}, "run_times": {"this_property": ["Our DFT code, r²SCAN single point (24 atoms, 60 k-points): 12 s on 4 vCPUs (AMD EPYC).", "Our DFT code, HSE06 single point with band energies (24 atoms, 36 k-points, bands at 2 k-points): 41 s on 16 vCPUs (AMD EPYC).", "Our DFT code, r²SCAN single point with band energies (24 atoms, 147 k-points, bands at 4 k-points): 20 s on 4 vCPUs (AMD EPYC).", "Our DFT code, r²SCAN DFPT Γ-point phonons, permittivity and Born charges with their ground state (24 atoms, 60 k-points, further k-points of its own for the field's response): 46 s on 16 vCPUs (AMD EPYC).", "pydefect, finite-size charge corrections, 53 runs: 2 to 6 s each on 4 vCPUs, summing to 2.4 min.", "Its runs, timed or not, include those on the perfect crystal, and the semilocal search for the defect's structures."]}}